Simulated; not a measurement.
{"formula": "La3Zn2Ga", "space_group": "Cmmm", "property": "magnetic ground state among collinear orders", "method": {"name": "r²SCAN", "program": "dft", "known_error": "On metals with no moment on V to Ni or in an f shell in our tests, it told rightly whether a magnet has a net moment or is an antiferromagnet in 4 of 7, gave moments to 7 of 18 that have no magnetic order, and made weak magnets' moments several times too large. Its competing phases and elements may have used any of our builds. Put on one zero, their energies agreed within 0.13 meV per atom in nine of ten, but about one magnetic run in fifty ended in another state."}, "values": {"magnetic_order": "none", "kind_of_order_is_decided_in_this_method": true, "net_moment_μB_per_formula_unit": 0.0}, "structure": {"cell": {"a": 5.325, "b": 15.958, "c": 3.763}, "sites": [["La", "2a", 0, 0, 0], ["La", "4i", 0, 0.3354, 0], ["Zn", "4j", 0, 0.1711, 0.5], ["Ga", "2c", 0.5, 0, 0.5]], "relaxed_in": "r²SCAN", "starting_structure": "a calculated one from the Alexandria database"}, "ground_state": {"method": "r²SCAN", "program": "dft", "energy_above_hull_meV_per_atom": 28}, "notes_on_the_results": {"notes": ["No lower state came from starting with parallel or opposed spins."]}}